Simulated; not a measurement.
{"formula": "RbGaP4O12", "space_group": "C2/m", "property": "band gap", "method": {"name": "HSE06, without phonons or spin–orbit coupling, but for the values that name the coupling", "program": "dft"}, "values": {"band_gap_eV": 6.87, "gap_type": "direct", "valence_top_at": "Γ", "conduction_bottom_at": "Γ", "least_direct_gap_eV": 6.87, "band_gap_with_spin_orbit_eV": 6.87}, "structure": {"cell": {"a": 16.925, "b": 12.461, "c": 5.151, "beta": 102.06}, "sites": [["Rb", "4i", 0.0961, 0, 0.7608], ["Ga", "4e", 0.25, 0.25, 0], ["P", "8j", 0.0787, 0.2288, 0.1591], ["P", "8j", 0.1936, 0.3808, 0.4678], ["O", "4g", 0, 0.2903, 0], ["O", "4i", 0.3354, 0, 0.6099], ["O", "8j", 0.0576, 0.1292, 0.281], ["O", "8j", 0.1109, 0.3191, 0.38], ["O", "8j", 0.1371, 0.2224, 0.9747], ["O", "8j", 0.2218, 0.3747, 0.7618], ["O", "8j", 0.2467, 0.1528, 0.6948]], "relaxed_in": "r²SCAN", "starting_structure": "a guess, made by putting other elements into another crystal's structure, and relaxing or resizing it with learned potentials"}, "ground_state": {"method": "r²SCAN", "program": "dft", "energy_above_hull_meV_per_atom": 0, "band_gap_eV": 5.71, "magnetic_order": "none"}, "notes_on_the_results": {"notes": ["Spin–orbit coupling doesn't change the gap in r²SCAN on this structure, and so is taken not to change HSE06's."], "on_the_method": {"known_error": "In our tests on 19 crystals other than halides to which it gave over 6 eV, HSE06 missed the measured gap, mostly an edge of absorption, by 0.65 eV on average, and was usually too narrow."}}, "run_times": {"this_property": ["HSE06 single point with band energies (36 atoms, 12 k-points, bands at 4 k-points): 73 s on 16 vCPUs (Intel Xeon).", "r²SCAN+SOC single point with band energies (36 atoms, 24 k-points, with a search for the band edges over many further k-points): 45 s on 16 vCPUs (Intel Xeon).", "Together these used 31 vCPU-minutes.", "Of these, the runs added for a study of the band edges with spin–orbit coupling (methods run: r²SCAN+SOC) used 12 vCPU-minutes.", "A calculation may also rest on runs that weren't added for it."]}}